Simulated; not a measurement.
{"formula": "Ca2Fe2O5", "space_group": "Pnma", "property": "relaxed structure and ground state", "method": {"name": "revPBE", "program": "dft", "in_general": "The crystal is relaxed with density functional theory in a plane-wave PAW code, using revPBE, a GGA functional, with spin. DFT starts from a learned potential's guess (PET-MAD or PET-OMat) where that lies near the starting structure, and from the starting structure too where the guess goes far. A few collinear magnetic orders are tried wherever a moment survives, and the relaxation keeps the starting symmetry unless such an order lowers it. All this is at 0 K, for perfectly ordered crystals, without zero-point energy, spin–orbit coupling, a Hubbard U or long-range dispersion forces."}, "structure": {"cell": {"a": 5.53, "b": 14.953, "c": 5.628}, "sites": [["Ca", "8d", 0.0339, 0.11, 0.4814], ["Fe", "4a", 0, 0, 0], ["Fe", "4c", 0.0524, 0.25, 0.9379], ["O", "4c", 0.3925, 0.25, 0.867], ["O", "8d", 0.0291, 0.6414, 0.9232], ["O", "8d", 0.2207, 0.5182, 0.2786]], "relaxed_in": "revPBE", "starting_structure": "a measured one from the Crystallography Open Database", "before_relaxation": {"space_group": "Pnma", "cell": {"a": 5.425, "b": 14.784, "c": 5.593}, "sites": [["Ca", "8d", 0.0184, 0.1079, 0.4769], ["Fe", "4a", 0, 0, 0], ["Fe", "4c", 0.0538, 0.25, 0.9346], ["O", "4c", 0.4035, 0.25, 0.8797], ["O", "8d", 0.0267, 0.641, 0.9226], ["O", "8d", 0.2371, 0.5162, 0.2625]]}}, "values": {"volume_Å3_per_atom": 12.93, "density_g_per_cm3": 3.88, "formation_energy_eV_per_atom": -1.954, "band_gap_eV": 0.48, "least_direct_gap_eV": 0.54, "magnetic_order": "antiferromagnetic", "net_spin_moment_μB_per_formula_unit": 0.0, "largest_atomic_spin_moment_μB": 3.55}, "measured": ["Measured at 300 K: a = 5.425 Å, b = 14.784 Å and c = 5.593 Å (Kagomiya et al., Physical Chemistry Chemical Physics, 2017; COD 7229416). The relaxed volume is 3.8% larger. In the measured cell, the relaxed fractional coordinates put every atom within 0.13 Å of its measured place."], "notes_on_the_results": {"notes": ["Relaxed Ca₂Fe₂O₅: space group Pnma, 36 atoms in the primitive cell, 12.93 Å³ per atom, 3.88 g/cm³", "Neighbours: Ca has 6 O at 2.35 to 2.55 Å [1 more O at 2.97 Å]. Fe1 has 6 O (2 at 2.00, 2 at 2.01 and 2 at 2.16 Å) [FeO₆ octahedron]. Fe2 has 4 O (2 at 1.86, 1 at 1.92 and 1 at 1.93 Å) [FeO₄ tetrahedron, angles 105 to 122°]. O1 has 2 Fe at 1.92 and 1.93 Å (129° apart) and 2 Ca at 2.39 Å. O2 has 2 Fe at 1.86 and 2.16 Å and 2 Ca at 2.35 and 2.48 Å. O3 has 2 Fe at 2.00 and 2.01 Å (160° apart) and 3 Ca (1 at 2.38, 1 at 2.46 and 1 at 2.55 Å). The shortest Ca–Fe distance is 3.06 Å, Ca–Ca 3.32 Å and Fe–Fe 3.48 Å.", "Formation energy: −1.954 eV per atom, from fcc Ca (space group Fm-3m), ferromagnetic bcc Fe (space group Im-3m) and O₂ molecules.", "Magnetism: antiferromagnetic, with no net moment. Spins are opposed in all of the Fe2–Fe2 pairs at 3.48 Å and in all of the Fe1–Fe2 pairs at 3.77 Å. The spins form alternating (120) layers, 2.2 Å apart. The pairs that O bridges at over 140° are Fe–O–Fe at 3.95 Å (160°), all opposed. The moments within atomic spheres, whose radii are about 0.4 of each atom's shortest bond and so grow with it, are Fe1 ±3.55, Fe2 ±3.31, O2 ±0.12 μB.", "This is the lowest state found from 44 collinear starts. On one structure close to the final one, rougher runs with fewer k-points give the states these energies in meV per Fe, by the share of pairs that are opposed: this order (all of Fe2–Fe2 at 3.48 Å, all of Fe1–Fe2 at 3.77 Å and all of Fe1–Fe1 at 3.95 Å), −332; all of Fe2–Fe2 at 3.48 Å, half of Fe1–Fe2 at 3.77 Å and none of Fe1–Fe1 at 3.95 Å, −195; all of Fe2–Fe2 at 3.48 Å, none of Fe1–Fe2 at 3.77 Å and all of Fe1–Fe1 at 3.95 Å, −193; parallel, 0. With each relaxed and with the full k-points, this state lies 278 meV per Fe below parallel spins. The list leaves out further states, from −163 up. In the list, the states at −195 and 0 are metals.", "Band gap (revPBE): 0.48 eV, indirect, from the zone-boundary point k = (0, 0, 0.5) to the zone-boundary point k = (0.5, 0, 0). The least direct gap is 0.54 eV, at the zone-boundary point k = (0, 0, 0.5). Here k is in the reciprocal axes of the conventional cell."]}, "run_times": {"this_calculation": ["The learned potential PET-OMat, first guess at the structure, which DFT may not use (36 atoms): 10 s on 4 vCPUs (AMD EPYC).", "revPBE single point, 3 runs (36 atoms): from 19 s (50 k-points, light settings) to 2.5 min (18 k-points, spin-polarised) on 4 vCPUs, summing to 3.5 min.", "revPBE single point, 49 runs (spin-polarised): from 15 s (36 atoms, 48 k-points, light settings) to 7.0 min (72 atoms, 24 k-points, light settings) on 16 vCPUs, summing to 49 min.", "revPBE relaxation, 4 runs (36 atoms, spin-polarised): from 4.1 min (50 k-points, 9 steps) to 13 min (100 k-points, 12 steps) on 16 vCPUs, summing to 28 min.", "revPBE single point with band energies, 3 runs (36 atoms, 100 k-points, spin-polarised): from 57 s (bands at 28 k-points) to 2.3 min (bands at 120 k-points) on 16 vCPUs, summing to 4.3 min.", "Together these used 22 vCPU-hours."]}}